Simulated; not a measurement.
{"formula": "LiSn2SbTe4", "space_group": "P2/m", "property": "relaxed structure and formation energy", "method": {"name": "r²SCAN+rVV10", "program": "dft"}, "notes": ["A learned potential took the relaxation's first steps, and DFT finished it. No distortion of lower symmetry was looked for, except any that an order of spins or orbitals brings, so the crystal may be unstable against one.", "The values with spin–orbit coupling rest on a further run, with no atom moved. All the others leave it out.", "The hull is built from a list of measured and predicted phases of these elements, in the same method. Most of those were relaxed by a learned potential and then loosely by DFT, which in a few left the potential's cell as it was.", "The states at the Fermi level are averaged over about 0.1 eV.", "A label such as Sn1 counts that element's sites, in the structure's order.", "Our list of phases has no other structure of this formula, so none was compared."], "structure": {"cell": {"a": 7.556, "b": 4.393, "c": 7.56, "beta": 109.08}, "sites": [["Li", "1a", 0, 0, 0], ["Sn", "1f", 0, 0.5, 0.5], ["Sn", "1g", 0.5, 0, 0.5], ["Sb", "1e", 0.5, 0.5, 0], ["Te", "2m", 0.2451, 0, 0.7595], ["Te", "2n", 0.2424, 0.5, 0.2392]], "relaxed_in": "r²SCAN+rVV10", "before_relaxation": {"source": "a calculated one from the Alexandria database", "space_group": "P2/m", "cell": {"a": 7.624, "b": 4.45, "c": 7.628, "beta": 109.07}, "sites": [["Li", "1a", 0, 0, 0], ["Sn", "1f", 0, 0.5, 0.5], ["Sn", "1g", 0.5, 0, 0.5], ["Sb", "1e", 0.5, 0.5, 0], ["Te", "2m", 0.2459, 0, 0.7623], ["Te", "2n", 0.2422, 0.5, 0.2379]]}}, "values": {"formation_energy_eV_per_atom": -0.382, "energy_above_hull_meV_per_atom": 23, "cohesive_energy_eV_per_atom": 3.05, "band_gap_eV": 0.0, "states_at_fermi_level_per_eV_per_atom": 0.09, "unenhanced_sommerfeld_coefficient_mJ_per_K2_per_mol_of_atoms": 0.22, "density_g_per_cm3": 6.14, "volume_Å3_per_atom": 29.64, "magnetic_order": "none", "formation_energy_with_spin_orbit_eV_per_atom": -0.372, "band_gap_with_spin_orbit_eV": 0.0, "states_at_fermi_level_with_spin_orbit_per_eV_per_atom": 0.11, "dimensions_of_bonding": 3, "is_polar": false, "nearest_neighbours_Å": {"Li–Te": 2.99, "Sb–Te": 3.06, "Sn–Te": 3.1}, "neighbours": {"Li": "6 Te (2 at 2.99 and 4 at 3.05 Å) [LiTe₆ octahedron]", "Sn1": "6 Te (2 at 3.10 and 4 at 3.12 Å) [SnTe₆ octahedron]", "Sn2": "6 Te (4 at 3.16 and 2 at 3.17 Å) [SnTe₆ octahedron]", "Sb": "6 Te (2 at 3.06 and 4 at 3.09 Å) [SbTe₆ octahedron]", "Te1": "1 Li at 2.99 Å, 2 Sb at 3.09 Å and 3 Sn (2 at 3.12 and 1 at 3.17 Å)", "Te2": "2 Li at 3.05 Å, 1 Sb at 3.06 Å and 3 Sn (1 at 3.10 and 2 at 3.16 Å)"}, "lowest_mixture_of_other_formulas": [{"formula": "SnTe", "space_group": "Fm-3m", "share_of_atoms": 0.458, "formation_energy_eV_per_atom": -0.283, "structure_is_from": "the Materials Project"}, {"formula": "SnSb6Te10", "space_group": "R-3m", "share_of_atoms": 0.354, "formation_energy_eV_per_atom": -0.151, "structure_is_by_analogy": true}, {"formula": "Li2Te", "space_group": "Fm-3m", "share_of_atoms": 0.188, "formation_energy_eV_per_atom": -1.178, "structure_is_from": "the Materials Project"}], "energy_above_that_mixture_meV_per_atom": 23}, "notes_on_the_results": {"notes": ["Through its 6 Te, Li shares edges with 2 Li, 6 Sn and 4 Sb, and corners with 6 Sn. Through its 6 Te, Sn1 shares edges with 4 Li, 6 Sn and 2 Sb, and corners with 6 Sb. Through its 6 Te, Sn2 shares edges with 2 Li, 6 Sn and 4 Sb, and corners with 6 Li. Through its 6 Te, Sb shares edges with 4 Li, 6 Sn and 2 Sb, and corners with 6 Sn.", "The formation energy is relative to bcc Li, grey Sn, rhombohedral Sb and trigonal Te.", "No moments survive from a start with parallel spins.", "It has no gap, as the valence and conduction bands overlap, by at least 0.38 eV.", "With spin–orbit coupling it has no gap, as the valence and conduction bands overlap by at least 0.32 eV. Without it there is none, as they overlap by at least 0.38 eV. The two overlaps come from different k-points, so a change in them needn't all be the coupling's."], "on_the_method": {"known_error": "On compounds with a large volume per atom in our tests, it missed measured formation enthalpies by 0.06 eV per atom and volumes by 1.7% on average. Its competing phases and elements may have used any of our builds. Put on one zero, their energies agreed within 0.13 meV per atom in nine of ten, but about one magnetic run in fifty ended in another state."}}, "run_times": {"relaxation_and_ground_state": ["The learned potential PET-MAD, first guess at the structure, which DFT may not use (8 atoms): 8 s on 4 vCPUs (AMD EPYC).", "r²SCAN+rVV10 single point, 2 runs (8 atoms): 8 s (36 k-points, spin-polarised) and 14 s (128 k-points, light settings) on 4 vCPUs (Intel Xeon).", "r²SCAN+rVV10 single point, 2 runs (8 atoms): 6 s (128 k-points, spin-polarised, light settings) and 14 s (384 k-points) on 16 vCPUs (Intel Xeon).", "r²SCAN+rVV10 relaxation (8 atoms, 144 k-points, 5 steps): 12 s on 16 vCPUs (Intel Xeon).", "r²SCAN+rVV10 single point with band energies, 3 runs (8 atoms, 210 k-points): from 9 s (bands at 61 k-points) to 14 s (bands at 265 k-points) on 16 vCPUs (Intel Xeon), summing to 34 s.", "r²SCAN+rVV10 single point with density of states (8 atoms, 80 k-points, 640-point k-mesh for the density of states): 11 s on 16 vCPUs (Intel Xeon).", "r²SCAN+rVV10+SOC single point with density of states (8 atoms, 80 k-points, 640-point k-mesh for the density of states): 32 s on 16 vCPUs (Intel Xeon).", "r²SCAN+rVV10+SOC single point with band energies (8 atoms, 80 k-points, bands at 16 k-points): 17 s on 16 vCPUs (Intel Xeon).", "Together these used 36 vCPU-minutes."]}}